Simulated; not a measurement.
{"formula": "CeMoO4Cl", "space_group": "Pc", "property": "relaxed structure and ground state", "method": {"name": "optB88-vdW", "program": "VASP 6.6.1", "in_general": "The crystal is relaxed with density functional theory in VASP, a plane-wave PAW code, using optB88-vdW, a nonlocal van der Waals functional, with spin. DFT starts from a learned potential's guess (PET-MAD or PET-OMat) where that lies near the starting structure, and from the starting structure too where the guess goes far. A few collinear magnetic orders are tried wherever a moment survives, and the relaxation keeps the starting symmetry unless such an order lowers it. All this is at 0 K, for perfectly ordered crystals, without zero-point energy, spin–orbit coupling or a Hubbard U. VASP gives the energies, forces and stresses, and our own optimiser moves the atoms and the cell, with the stress corrected for the finite cutoff.", "caveats": ["A partly filled f shell can have several states, which VASP didn't search, so this one may not be the lowest. We haven't tested this functional against measurements on such crystals.", "The ground state's runs didn't search the filling of the open d or f shell, so a state of lower energy, perhaps with a gap, may have been missed."]}, "notes": ["Ce's 4f electrons are in the valence. Functionals often place such levels poorly, and we haven't tested optB88-vdW on them.", "A partly filled f shell can have several states, which VASP didn't search, so this one may not be the lowest. We haven't tested this functional against measurements on such crystals."], "values": {"volume_Å3_per_atom": 15.59, "density_g_per_cm3": 5.1, "formation_energy_eV_per_atom": -2.728, "band_gap_eV": 0.05, "least_direct_gap_eV": 0.1, "magnetic_order": "ferromagnetic", "net_spin_moment_μB_per_formula_unit": 0.99, "largest_atomic_spin_moment_μB": 0.81}, "structure": {"cell": {"a": 9.618, "b": 5.863, "c": 7.743, "beta": 90.06}, "sites": [["Ce", "2a", 0, 0.0589, 0], ["Ce", "2a", 0.4192, 0.4407, 0.2492], ["Mo", "2a", 0.5652, 0.0013, 0.0248], ["Mo", "2a", 0.8541, 0.4953, 0.7732], ["O", "2a", 0.4714, 0.272, 0.533], ["O", "2a", 0.4774, 0.2665, 0.9636], ["O", "2a", 0.55, 0.0716, 0.2543], ["O", "2a", 0.6729, 0.5066, 0.2469], ["O", "2a", 0.7463, 0.0133, 0.5003], ["O", "2a", 0.8686, 0.4268, 0.0037], ["O", "2a", 0.9429, 0.2277, 0.2838], ["O", "2a", 0.9476, 0.2339, 0.714], ["Cl", "2a", 0.1882, 0.4852, 0.998], ["Cl", "2a", 0.2313, 0.0113, 0.2505]], "relaxed_in": "optB88-vdW", "starting_structure": "a measured one from the Crystallography Open Database", "before_relaxation": {"space_group": "Pc", "cell": {"a": 9.551, "b": 5.793, "c": 7.95, "beta": 90.01}, "sites": [["Ce", "2a", 0, 0.0497, 0], ["Ce", "2a", 0.414, 0.4504, 0.2494], ["Mo", "2a", 0.5642, 0.002, 0.0349], ["Mo", "2a", 0.8492, 0.4941, 0.7833], ["O", "2a", 0.4694, 0.2714, 0.5238], ["O", "2a", 0.4751, 0.2634, 0.9682], ["O", "2a", 0.5465, 0.0702, 0.2514], ["O", "2a", 0.6711, 0.4984, 0.2404], ["O", "2a", 0.7446, 0.0269, 0.5009], ["O", "2a", 0.8568, 0.4391, 0.0015], ["O", "2a", 0.9351, 0.2304, 0.2746], ["O", "2a", 0.9403, 0.239, 0.7199], ["Cl", "2a", 0.1822, 0.4896, 0.9986], ["Cl", "2a", 0.2301, 0.0092, 0.2474]]}}, "measured": ["Measured at 297 K: a = 9.551 Å, b = 5.793 Å, c = 7.950 Å and β = 90.01° (Jiao et al., Dalton Transactions, 2023; COD 7714750). The relaxed volume is 0.7% smaller. In the measured cell, the relaxed fractional coordinates put every atom within 0.11 Å of its measured place."], "notes_on_the_results": {"notes": ["Relaxed CeMoO₄Cl: space group Pc, 28 atoms in the primitive cell, 15.59 Å³ per atom, 5.10 g/cm³", "Neighbours: Ce1 and Ce2 have 6 O at 2.43 to 2.50 Å and 3 Cl at 2.96 to 3.10 Å [1 more Cl at 3.80 to 3.82 Å]. Mo1 and Mo2 have 5 O (4 at 1.75 to 1.84 and 1 at 2.14 Å) [MoO₅ trigonal bipyramid]. O1, O2, O7 and O8 have 1 Mo at 1.83 to 1.84 Å and 2 Ce at 2.43 to 2.50 Å. O3 and O6 have 2 Mo (1 at 1.83 and 1 at 2.14 Å) (154° apart) and 1 Ce at 2.50 Å. O4 and O5 have 1 Mo at 1.75 Å and 1 Ce at 2.47 to 2.48 Å. Cl1 and Cl2 have 3 Ce at 2.96 to 3.10 Å. The shortest Ce–Mo distance is 3.41 Å, Mo–Mo 3.87 Å and Ce–Ce 3.93 Å.", "DFT ends in this structure both from the starting structure and from a learned potential's guess.", "Formation energy: −2.728 eV per atom, from fcc Ce (space group Fm-3m), bcc Mo (space group Im-3m), O₂ molecules and Cl₂ molecules.", "Magnetism: undecided, since the lowest states are too close to rank with confidence. One has opposed spins and no net moment, and the results here are for another, which is ferromagnetic, with a net moment of 0.99 μB per formula unit (μ₀M = 0.106 T). The moments within atomic spheres, whose radii are about 0.4 of each atom's shortest bond and so grow with it, are Ce1 0.81, Ce2 0.81, Mo1 0.06, Mo2 0.07 μB.", "This is the lowest state found from 11 collinear starts. On the structure relaxed from parallel spins, rougher runs with fewer k-points give the states these energies in meV per Ce, by the share of pairs that are opposed: parallel, 0; none of Ce1–Ce1 at 3.93 Å, none of Ce1–Ce2 at 5.00 Å and all at 6.32 Å, +0.6; all of Ce1–Ce1 at 3.93 Å, all of Ce1–Ce2 at 5.00 Å and none at 6.32 Å, +1.0. The list leaves out further states, from +1.3 up.", "Band gap (optB88-vdW): 0.05 eV, from the top of the valence bands at the zone-boundary point k = (0.5, 0, 0) in the majority spin to the bottom of the conduction bands at Γ in the other. The least direct gap within one spin is 0.10 eV, at the zone-boundary point k = (0.5, 0.5, 0). Here k is in the reciprocal axes of the conventional cell."]}, "run_times": {"this_calculation": ["The learned potential PET-MAD, first guess at the structure, which DFT may not use (28 atoms): 16 s on 4 vCPUs (AMD EPYC).", "VASP, optB88-vdW single point, 16 runs: from 9.0 min to 1.8 h (both of those: 28 atoms, 36 k-points, spin-polarised, light settings) on 32 vCPUs, summing to 12 h.", "The learned potential PET-OMat, finite-difference Hessian to precondition DFT's relaxation, 4 runs (28 atoms): 13 to 17 s each on 4 vCPUs, summing to 60 s.", "VASP, optB88-vdW relaxation, 4 runs (28 atoms, spin-polarised): from 3.3 h (24 k-points, 7 steps) to 9.1 h (48 k-points, 11 steps) on 32 vCPUs, summing to 20 h.", "VASP, optB88-vdW single point with band energies (28 atoms, 120 k-points, bands at 111 k-points, spin-polarised): 56 min on 32 vCPUs (AMD EPYC).", "Together these used 1041 vCPU-hours."]}}